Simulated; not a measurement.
{"formula": "CaAu6In", "space_group": "Pm-3", "property": "electric field gradients and quadrupole couplings", "method": {"name": "r²SCAN", "program": "dft", "known_error": "These runs use's own PAW data, which differ from the ground state's."}, "notes": ["The gradients are for atoms at rest. Vzz is the tensor's principal value of largest size. A coupling is the size of eQVzz/h, for the isotope's tabulated quadrupole moment Q (Stone, IAEA, INDC(NDS)-0833, 2021).", "Spin–orbit coupling is left out, which can move the gradients at and beside Au and In. In our tests it moved some heavy elements' by next to nothing, and Bi's in Bi₂Se₃ by over half."], "structure": {"cell": {"a": 5.389}, "sites": [["Ca", "1a", 0, 0, 0], ["Au", "6f", 0.2511, 0, 0.5], ["In", "1b", 0.5, 0.5, 0.5]], "relaxed_in": "r²SCAN", "starting_structure": "a calculated one from the Alexandria database"}, "values": {"sites": {"Ca": {"Vzz_1e21_V_per_m2": 0.0}, "Au": {"Vzz_1e21_V_per_m2": -26.8, "asymmetry": 0.44, "Vzz_axis": "along ⟨100⟩ (towards a neighbouring Au)", "isotope": "197Au", "quadrupole_coupling_size_MHz": 355, "highest_NQR_line_MHz": 183}, "In": {"Vzz_1e21_V_per_m2": 0.0}}}, "ground_state": {"method": "r²SCAN", "program": "dft", "energy_above_hull_meV_per_atom": 93, "magnetic_order": "none"}, "notes_on_the_results": {"notes": ["By Löwdin's projections in the DFT code, Au's d orbitals hold 9.72 electrons, and dxy + dx²−y² − (dxz + dyz)/2 − dz² is +0.04, with z along the axis of Vzz. These counts move charge from anions to cations, so they compare only between sites with like neighbours, and to about 0.03 electron. A positive imbalance makes Vzz more positive, but uneven p orbitals, which aren't counted, often outweigh it.", "The gradient at Au is less sure than the known error says. Those of linear gold(I) were 11 to 38% too small, and those of square-planar gold(III) up to 1.9 mm/s off, most of all where the measured one is near zero."]}, "run_times": {"this_property": ["r²SCAN single point with electric field gradients (8 atoms, 2,662 k-points): 55 s on 4 vCPUs (Intel Xeon).", "r²SCAN single point with electric field gradients on a coarser k-mesh as a check (8 atoms, 1,372 k-points): 68 s on 4 vCPUs (Intel Xeon).", "r²SCAN single point (8 atoms, 9×9×9 k-mesh): 12 s on 4 vCPUs (Intel Xeon).", "Together these used 9.0 vCPU-minutes."]}}